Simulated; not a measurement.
{"formula": "C12H12Br2N8", "space_group": "C2/c", "property": "orbital make-up of the electronic states", "method": {"name": "r²SCAN+rVV10, with Löwdin's projections of the states", "program": "our DFT code", "known_error": "In our tests on 61 crystals, our DFT code and VASP agreed within 0.05 eV on a centre and 1 point on a share nine times in ten, but another choice of orbitals often changes a share by 10 to 60% of itself, and typically moves a centre by 0.1 eV, or by 0.3 for an early metal's d and 0.7 for a metal's p."}, "notes": ["Our DFT code projects the states on free atoms' orbitals, made orthogonal by Löwdin's method, and our own script averages over energy, so counts and shares are approximate.", "A shell's centre is the mean energy of the middle 80% of its filled states, over all its element's atoms, and its marks are the means around their 10% and 90% points. Its count includes its share of the bonds, so a formally empty shell has one too.", "Energies are from the valence-band top, and states are counted down to −12 eV. A shell may have gaps between its marks, so its centre is a mean and needn't be a level. Weight in a distant band can pull a mark far out, and the centre too.", "The shares of the highest filled and the lowest empty state are means over any states that are degenerate with them. Those within 0.3 eV can differ, since a flatter band nearby can outweigh that state.", "The rest of the states lies in shells that aren't named, such as most elements' outer s, or in no orbital, as between the atoms.", "These states are calculated without spin–orbit coupling, which would split Br 4p.", "The remaining notes are on the crystal's structure and ground state.", "In a crystal of molecules, the gap in r²SCAN+rVV10 was typically 35 to 45% narrower than by G₀W₀ in our tests."], "caution": "Some of these results are doubtful; see the notes after them.", "values": {"filled_shells": {"C 2p": {"electrons_per_atom": 2.8, "centre_eV": -5.16, "lower_mark_eV": -9.8, "upper_mark_eV": -1.4}, "H 1s": {"electrons_per_atom": 0.7, "centre_eV": -5.76, "lower_mark_eV": -10.3, "upper_mark_eV": -2.9}, "N 2p": {"electrons_per_atom": 3.2, "centre_eV": -4.63, "lower_mark_eV": -10.7, "upper_mark_eV": -1.5}, "Br 4p": {"electrons_per_atom": 5.1, "centre_eV": -1.77, "lower_mark_eV": -4.7, "upper_mark_eV": -1.0}}, "shares_within_0.3_eV_of_the_valence_band_top_percent": {"C 2p": 69, "N 2p": 29, "Br 4p": 1, "H 1s": 1, "the rest": 1}, "shares_within_0.3_eV_of_the_conduction_band_bottom_percent": {"C 2p": 55, "N 2p": 37, "H 1s": 1, "Br 4p": 1, "the rest": 6}, "shares_of_the_highest_filled_state_percent": {"C 2p": 69, "N 2p": 30, "the rest": 1}, "shares_of_the_lowest_empty_state_percent": {"C 2p": 71, "N 2p": 23, "H 1s": 1, "the rest": 5}}, "structure": {"cell": {"a": 15.506, "b": 11.132, "c": 8.775, "beta": 100.82}, "sites": [["C", "4e", 0, 0.0809, 0.25], ["C", "4e", 0, 0.8303, 0.25], ["C", "8f", 0.0598, 0.0189, 0.3592], ["C", "8f", 0.0594, 0.1067, 0.8608], ["C", "8f", 0.1199, 0.1689, 0.9821], ["C", "8f", 0.1298, 0.4578, 0.2813], ["C", "8f", 0.2056, 0.4089, 0.2152], ["H", "4e", 0, 0.1781, 0.25], ["H", "4e", 0, 0.7328, 0.25], ["H", "8f", 0.0697, 0.4606, 0.1945], ["H", "8f", 0.1062, 0.0672, 0.4452], ["H", "8f", 0.1453, 0.4543, 0.8327], ["H", "8f", 0.223, 0.4741, 0.1328], ["H", "8f", 0.2369, 0.1087, 0.6957], ["N", "8f", 0.1163, 0.2854, 0.0157], ["N", "8f", 0.1827, 0.2965, 0.1338], ["N", "8f", 0.1868, 0.1132, 0.0778], ["N", "8f", 0.2257, 0.1953, 0.1734], ["Br", "8f", 0.1042, 0.3539, 0.4484]], "relaxed_in": "r²SCAN+rVV10", "starting_structure": "a measured one from the Crystallography Open Database"}, "ground_state": {"method": "r²SCAN+rVV10", "program": "our DFT code", "energy_above_hull_meV_per_atom": 337, "magnetic_order": "none"}, "notes_on_the_results": {"notes": ["What a shell has below the lowest energy that is counted, as in the 2s bands of N, O and F, is left out, so its count can be short. That limit may run through a band here, so the marks and centres of H 1s and N 2p may depend on it.", "The remaining notes are on the crystal's structure and ground state.", "Its volume ends 6% smaller than in the measured structure from which it began. The calculation leaves out thermal and zero-point expansion."]}, "run_times": {"this_property": ["Our DFT code, r²SCAN+rVV10 single point with density of states (68 atoms, 3×3×3 k-mesh, 7×7×7 k-mesh for the density of states): 3.0 min on 16 vCPUs (Intel Xeon)."]}}